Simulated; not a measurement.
{"formula": "HfZrZn2", "space_group": "P4/mmm", "property": "electric field gradients and quadrupole couplings", "method": {"name": "r²SCAN", "program": "dft", "known_error": "In our tests on 74 crystals, 83 quadrupole couplings of various elements lay typically 10% from the measured ones, and within 25% four times in five, though small ones can be far off."}, "notes": ["The gradients are for atoms at rest. Vzz is the tensor's principal value of largest size. A coupling is the size of eQVzz/h, for the isotope's tabulated quadrupole moment Q (Stone, IAEA, INDC(NDS)-0833, 2021).", "Spin–orbit coupling is left out, which can move the gradients at and beside Hf. In our tests it moved some heavy elements' by next to nothing, and Bi's in Bi₂Se₃ by over half."], "caution": "Some of these results are doubtful; see the notes after them.", "structure": {"cell": {"a": 4.668, "c": 3.302}, "sites": [["Hf", "1a", 0, 0, 0], ["Zr", "1c", 0.5, 0.5, 0], ["Zn", "2e", 0, 0.5, 0.5]], "relaxed_in": "r²SCAN", "starting_structure": "a calculated one from the Alexandria database"}, "values": {"sites": {"Hf": {"Vzz_1e21_V_per_m2": 0.66, "asymmetry": 0.0, "isotope": "177Hf", "quadrupole_coupling_size_MHz": 53.6, "highest_NQR_line_MHz": 11.5}, "Zr": {"Vzz_1e21_V_per_m2": -0.2, "asymmetry": 0.0, "isotope": "91Zr", "quadrupole_coupling_size_MHz": 0.842, "highest_NQR_line_MHz": 0.253}, "Zn": {"Vzz_1e21_V_per_m2": -0.1, "asymmetry": 0.64, "Vzz_axis": "at right angles to c", "isotope": "67Zn", "quadrupole_coupling_size_MHz": 0.296, "highest_NQR_line_MHz": 0.083}}}, "ground_state": {"method": "r²SCAN", "program": "dft", "energy_above_hull_meV_per_atom": 19, "magnetic_order": "none"}, "notes_on_the_results": {"notes": ["At Zn, a coarser mesh of k-points changes the gradient by 5%.", "At Hf and Zr, a coarser mesh of k-points may change the gradient by up to a quarter, or by 0.04 × 10²¹ V/m² where it is small."]}, "run_times": {"this_property": ["r²SCAN single point with electric field gradients (4 atoms, 13,872 k-points): 29 s on 16 vCPUs (Intel Xeon).", "r²SCAN single point with electric field gradients (4 atoms, 5,408 k-points): 52 s on 4 vCPUs (Intel Xeon).", "Together these used 11 vCPU-minutes."]}}